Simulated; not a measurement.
{"formula": "K6O2IBr", "space_group": "P4/mmm", "property": "phonon spectrum", "method": {"name": "harmonic phonons by finite displacements in r²SCAN+rVV10", "program": "The DFT code for the forces and phonopy 4.13 for the interpolation, with our own scripts for the force constants and sums", "known_error": "In our tests of r²SCAN on insulators without moments, the highest optical frequency at Γ, without any longitudinal shift, was typically 1.3% from the measured one (91 crystals) and the entropy at 298 K 1.2% (62), with nine in ten within about 6 and 4%, but one soft polar mode was 30% too low."}, "notes": ["The force constants are from frozen waves at 6 distinct wavevectors, on a superlattice that is at least 10 Å across.", "The LO–TO splitting is from Born charges and ε∞ found by perturbation theory with r²SCAN.", "The optical frequencies at Γ are without the shift of the longitudinal modes.", "The sums over the modes are given whether or not the crystal survives to each temperature, and leave out anharmonicity and thermal expansion.", "An instability between the calculated wavevectors could be missed, as could a weak one to a uniform strain.", "The Debye temperature is that of a Debye spectrum with the same mean frequency, and can lie far from the usual one, which rests on the sound waves.", "The dispersion's lines are in the reciprocal axes of the conventional cell, and run from Γ up to the wave that doubles the primitive cell. A point with * is interpolated, which is least sure for the lowest branches, and can make a real mode imaginary. At ζ = 0 the longitudinal modes have their shift for that direction.", "The values leave out spin–orbit coupling.", "The remaining notes are on the crystal's structure and ground state.", "The gap in r²SCAN+rVV10 is typically 20 to 30% too narrow, by our tests."], "structure": {"cell": {"a": 7.354, "c": 5.196}, "sites": [["K", "2e", 0, 0.5, 0.5], ["K", "4j", 0.2552, 0.2552, 0], ["O", "2f", 0, 0.5, 0], ["I", "1b", 0, 0, 0.5], ["Br", "1d", 0.5, 0.5, 0.5]], "relaxed_in": "r²SCAN+rVV10", "starting_structure": "a calculated one, made by putting other elements into a structure from the Materials Project or the Crystallography Open Database and relaxing it with the learned potential PET-OMat"}, "values": {"has_imaginary_modes": false, "highest_frequency_cm-1": 334, "optical_frequencies_at_gamma_cm-1": [40, 54, 54, 54, 63, 63, 67, 70, 70, 72, 79, 79, 94, 94, 111, 131, 132, 132, 132, 146, 212, 251, 251, 253, 257, 302, 302], "highest_longitudinal_frequency_at_gamma_cm-1": 330, "frequencies_at_zone_boundary_cm-1": {"A": [22, 50, 53, 53, 55, 58, 59, 59, 67, 80, 80, 85, 86, 86, 88, 92, 110, 112, 129, 135, 146, 146, 212, 212, 251, 258, 294, 303, 303, 309], "Z": [33, 33, 40, 50, 50, 57, 57, 57, 57, 58, 64, 74, 84, 84, 114, 115, 116, 116, 125, 125, 145, 146, 189, 225, 253, 253, 305, 305, 307, 331], "X": [38, 41, 46, 46, 57, 58, 59, 63, 63, 68, 69, 73, 73, 74, 88, 92, 112, 113, 124, 125, 148, 152, 174, 175, 255, 255, 266, 276, 317, 320], "R": [38, 43, 52, 54, 54, 56, 58, 58, 59, 60, 62, 68, 95, 96, 100, 111, 119, 124, 144, 145, 147, 148, 190, 192, 270, 279, 287, 297, 309, 311], "M": [42, 47, 52, 52, 53, 56, 56, 64, 64, 69, 69, 78, 81, 83, 83, 83, 111, 119, 122, 124, 124, 127, 188, 188, 249, 255, 255, 257, 325, 334]}, "dispersion_cm-1": {"(ζ, 0, 0)": {"ζ = 0": [0, 0, 0, 40, 54, 54, 58, 63, 63, 67, 70, 72, 76, 79, 79, 94, 95, 111, 131, 132, 132, 146, 153, 212, 251, 253, 257, 302, 302, 329], "ζ = 1/4*": [23, 28, 40, 45, 52, 55, 59, 61, 66, 69, 69, 70, 75, 78, 84, 93, 96, 116, 127, 129, 140, 149, 158, 199, 254, 255, 256, 293, 308, 326], "ζ = 1/2": [38, 41, 46, 46, 57, 58, 59, 63, 63, 68, 69, 73, 73, 74, 88, 92, 112, 113, 124, 125, 148, 152, 174, 175, 255, 255, 266, 276, 317, 320]}, "(ζ, ζ, 0)": {"ζ = 0": [0, 0, 0, 40, 54, 54, 58, 63, 63, 67, 70, 72, 76, 79, 79, 94, 95, 111, 131, 132, 132, 146, 153, 212, 251, 253, 257, 302, 302, 329], "ζ = 1/4*": [31, 31, 48, 52, 52, 54, 59, 61, 65, 67, 68, 75, 76, 81, 84, 87, 108, 119, 124, 128, 129, 148, 167, 190, 252, 254, 256, 282, 315, 330], "ζ = 1/2": [42, 47, 52, 52, 53, 56, 56, 64, 64, 69, 69, 78, 81, 83, 83, 83, 111, 119, 122, 124, 124, 127, 188, 188, 249, 255, 255, 257, 325, 334]}, "(0, 0, ζ)": {"ζ = 0": [0, 0, 0, 40, 54, 54, 55, 63, 63, 67, 70, 70, 79, 79, 82, 94, 94, 111, 132, 132, 132, 146, 153, 212, 251, 251, 257, 302, 302, 330], "ζ = 1/4*": [31, 31, 40, 48, 48, 50, 57, 57, 58, 66, 66, 70, 77, 77, 104, 108, 108, 124, 129, 129, 141, 145, 167, 212, 252, 252, 282, 303, 303, 331], "ζ = 1/2": [33, 33, 40, 50, 50, 57, 57, 57, 57, 58, 64, 74, 84, 84, 114, 115, 116, 116, 125, 125, 145, 146, 189, 225, 253, 253, 305, 305, 307, 331]}}, "density_of_states": {"bin_width_cm-1": 20, "percent_of_modes": [0, 4, 23, 16, 8, 7, 9, 7, 2, 3, 1, 0, 5, 4, 3, 5, 2]}, "mean_frequency_cm-1": 130, "mean_frequency_by_element_cm-1": {"K": 110, "O": 265, "I": 58, "Br": 57}, "debye_temperature_of_the_mean_frequency_K": 250, "widest_gap_cm-1": 24, "branch_groups": [{"branches": 24, "range_cm-1": [0, 225], "kinetic_energy_percent": {"K": 71, "Br": 12, "I": 12}}, {"branches": 6, "range_cm-1": [249, 334], "kinetic_energy_percent": {"O": 85, "K": 15}}], "zero_point_energy_meV_per_atom": 24.2, "vibrational_free_energy_meV_per_atom": {"50 K": 23, "100 K": 16, "200 K": -12, "298 K": -51, "600 K": -213, "1000 K": -489}, "vibrational_entropy_J_per_K_mol_atoms": {"50 K": 8.2, "100 K": 18.8, "200 K": 33.2, "298 K": 42.5, "600 K": 59.6, "1000 K": 72.2}, "isochoric_heat_capacity_J_per_K_mol_atoms": {"50 K": 12.1, "100 K": 18.4, "200 K": 22.7, "298 K": 23.8, "600 K": 24.7, "1000 K": 24.8}, "isochoric_specific_heat_at_298_K_J_per_g_K": 0.503, "mean_on_site_force_constant_N_per_m": {"K": 35, "O": 70, "I": 27, "Br": 16}, "rms_displacement_along_one_axis_at_298_K_Å": {"K": 0.183, "O": 0.116, "I": 0.147, "Br": 0.179}, "rms_displacement_along_one_axis_at_0_K_Å": {"K": 0.071, "O": 0.068, "I": 0.05, "Br": 0.062}, "rms_displacement_by_axis_at_298_K_Å": {"K": {"c": 0.182, "perpendicular to c": 0.183}, "O": {"c": 0.116, "perpendicular to c": 0.116}, "I": {"c": 0.15, "perpendicular to c": 0.145}, "Br": {"c": 0.175, "perpendicular to c": 0.181}}}, "ground_state": {"method": "r²SCAN+rVV10", "program": "dft", "energy_above_hull_meV_per_atom": 2, "magnetic_order": "none"}, "notes_on_the_results": {"notes": ["The zone's boundary is listed only where a wave doubles the cell. The softest mode there has 100% of its kinetic energy on K. K moves furthest."]}, "run_times": {"this_property": ["r²SCAN+rVV10 single point (10 atoms, 128 k-points): 30 s on 4 vCPUs (Intel Xeon).", "r²SCAN+rVV10 single point, 30 runs: from 6 s (10 atoms, 128 k-points) to 52 s (20 atoms, 64 k-points) on 16 vCPUs, summing to 12 min.", "r²SCAN DFPT permittivity and Born charges with their ground state (10 atoms, 72 k-points, further k-points of its own for the field's response): 12 s on 16 vCPUs (AMD EPYC).", "phonopy, phonon spectrum and thermal properties from given force constants (10 atoms): 2 s on 4 vCPUs (AMD EPYC).", "phonopy, phonon density of states from given force constants (10 atoms): 2 s on 4 vCPUs (AMD EPYC).", "phonopy, phonon dispersion from given force constants (10 atoms): 2 s on 4 vCPUs (AMD EPYC).", "Together these used 3.4 vCPU-hours."]}}